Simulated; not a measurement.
{"series": "on α-cristobalite SiO₂(101) with 4.9 single silanols per nm²: first GaEt₃ binds at O–H and loses Et as C₂H₆; and in this step HY replaces the grafted group's Et with Y, releasing C₂H₆", "what_changes": "the molecule HY", "about": "These values are gathered from the members' own records, and the series may have further members that aren't given here. A pair of members is compared in the methods that have both. The methods disagree on it if two put it in opposite orders, each by more than any stated margin, and it's otherwise too close to tell if one is within that margin. Signs are counted likewise. A percentage is null where the mean size is within the margin. Agreement between methods doesn't show that they're right.", "quantities": [{"quantity": "the barrier from the lowest earlier minimum on the surface to the saddle, in eV", "methods_and_checks": ["Plane-wave PAW DFT on slabs in VASP 6.6.1, with no zero-point terms. A learned potential proposed the structures, r²SCAN+rVV10 converged them, and any other method is a single point on those. This sort of step missed our check against measurements. Against 4 measured apparent activation energies, of silanes with silica's OH and of water with Al–CH₃, with zero-point terms added, r²SCAN+rVV10 was off by 0.27 eV on average (31% of their mean size), and too low in 2. On the same structures the error was 0.26 eV (30%) in HSE06-D3(BJ), 0.28 eV (33%) in rev-vdW-DF2, 0.48 eV (56%) in RPBE. Of 5 differences over 0.3 eV between those cases, r²SCAN+rVV10 had the right sign in 3, and was off by 0.45 eV (55%) on average. One reference was measured in supercritical CO₂, and one is our slope through two measured rates. No barrier of a metal precursor, or on a nitride, was checked. As a rough test of energies, one molecule's ligand exchanges in r²SCAN+rVV10 released this share of a whole cycle's measured heat, which includes the film's condensation: 72% for Al₂O₃. These checks, and any counts of repeated searches, are from calculations in our DFT code, another code. On our DFT code's structures for 81 cases, VASP's barriers and energies differed from that code's by a mean 0.016 eV in r²SCAN+rVV10 (1.4% of their mean size), by 0.009 eV or less in HSE06-D3(BJ) and RPBE (under 1%), and by 0.031 eV in rev-vdW-DF2 (3%). In the 38 quickest of 64 cases that were repeated whole, r²SCAN+rVV10's values differed by a median 0.013 eV (1%). But three of those searches ended with another path or site, and had values up to fourfold, or 1.5 eV, apart. RPBE has no dispersion term, so can put a state that dispersion binds, as it does a large adsorbed molecule, far too high. The methods' agreement is therefore also counted without it. A value “on a cluster” is a hybrid's on the slab, corrected to the named method on a cluster that is cut from it, and so isn't independent of that hybrid's."], "members": [{"member": "H₂", "r²SCAN+rVV10": 1.83, "CCSD(T) on a cluster": 2.03, "HSE06-D3(BJ)": 1.8, "rev-vdW-DF2": 1.84, "RPBE": 1.61, "ωB97M-V on a cluster": 2.02}, {"member": "H₂O₂", "r²SCAN+rVV10": 1.01, "HSE06-D3(BJ)": 1.17, "rev-vdW-DF2": 1.0, "RPBE": 1.29, "ωB97M-V on a cluster": 1.29}, {"member": "H₂S", "r²SCAN+rVV10": 1.02, "CCSD(T) on a cluster": 1.29, "HSE06-D3(BJ)": 1.03, "rev-vdW-DF2": 1.07, "RPBE": 1.09, "ωB97M-V on a cluster": 1.24}, {"member": "N₂H₄", "r²SCAN+rVV10": 1.14, "HSE06-D3(BJ)": 1.27, "rev-vdW-DF2": 1.13, "RPBE": 1.3, "ωB97M-V on a cluster": 1.35}], "agreement": {"margin": 0.03, "all methods but CCSD(T) on a cluster and RPBE and ωB97M-V on a cluster": {"on_each_member's_sign": {"agree": 4, "disagree": 0}, "on_each_pair's_order": {"agree": 5, "disagree": 1}}, "all methods": {"on_each_member's_sign": {"agree": 4, "disagree": 0}, "on_each_pair's_order": {"agree": 4, "disagree": 1, "too_close_to_tell": 1}}, "HSE06-D3(BJ) against r²SCAN+rVV10": {"on_each_member's_sign": {"agree": 4, "disagree": 0}, "on_each_pair's_order": {"agree": 5, "disagree": 0, "too_close_to_tell": 1}, "mean_difference": 0.0675, "mean_absolute_difference_as_percent_of_the_mean_size": 6.6, "mean_absolute_difference_in_changes_between_members_as_percent_of_their_mean_size": 26.7}, "rev-vdW-DF2 against r²SCAN+rVV10": {"on_each_member's_sign": {"agree": 4, "disagree": 0}, "on_each_pair's_order": {"agree": 5, "disagree": 0, "too_close_to_tell": 1}, "mean_difference": 0.01, "mean_absolute_difference_as_percent_of_the_mean_size": 1.6, "mean_absolute_difference_in_changes_between_members_as_percent_of_their_mean_size": 7.8}, "RPBE against r²SCAN+rVV10": {"on_each_member's_sign": {"agree": 4, "disagree": 0}, "on_each_pair's_order": {"agree": 4, "disagree": 0, "too_close_to_tell": 2}, "mean_difference": 0.0725, "mean_absolute_difference_as_percent_of_the_mean_size": 14.6, "mean_absolute_difference_in_changes_between_members_as_percent_of_their_mean_size": 61.6}, "ωB97M-V on a cluster against r²SCAN+rVV10": {"on_each_member's_sign": {"agree": 4, "disagree": 0}, "on_each_pair's_order": {"agree": 5, "disagree": 0, "too_close_to_tell": 1}, "mean_difference": 0.225, "mean_absolute_difference_as_percent_of_the_mean_size": 18.0, "mean_absolute_difference_in_changes_between_members_as_percent_of_their_mean_size": 10.9}, "CCSD(T) on a cluster against r²SCAN+rVV10": {"on_each_member's_sign": {"agree": 2, "disagree": 0}, "on_each_pair's_order": {"agree": 1, "disagree": 0}, "mean_difference": 0.235, "mean_absolute_difference_as_percent_of_the_mean_size": 16.5, "mean_absolute_difference_in_changes_between_members_as_percent_of_their_mean_size": 8.6}}}, {"quantity": "the largest rise on the whole way from the reactants to the products, any desorption included, in eV", "methods_and_checks": ["Plane-wave PAW DFT on slabs in VASP 6.6.1, with no zero-point terms. A learned potential proposed the structures, r²SCAN+rVV10 converged them, and any other method is a single point on those. This sort of step missed our check against measurements. Against 4 measured apparent activation energies, of silanes with silica's OH and of water with Al–CH₃, with zero-point terms added, r²SCAN+rVV10 was off by 0.27 eV on average (31% of their mean size), and too low in 2. On the same structures the error was 0.26 eV (30%) in HSE06-D3(BJ), 0.28 eV (33%) in rev-vdW-DF2, 0.48 eV (56%) in RPBE. Of 5 differences over 0.3 eV between those cases, r²SCAN+rVV10 had the right sign in 3, and was off by 0.45 eV (55%) on average. One reference was measured in supercritical CO₂, and one is our slope through two measured rates. No barrier of a metal precursor, or on a nitride, was checked. As a rough test of energies, one molecule's ligand exchanges in r²SCAN+rVV10 released this share of a whole cycle's measured heat, which includes the film's condensation: 72% for Al₂O₃. These checks, and any counts of repeated searches, are from calculations in our DFT code, another code. On our DFT code's structures for 81 cases, VASP's barriers and energies differed from that code's by a mean 0.016 eV in r²SCAN+rVV10 (1.4% of their mean size), by 0.009 eV or less in HSE06-D3(BJ) and RPBE (under 1%), and by 0.031 eV in rev-vdW-DF2 (3%). In the 38 quickest of 64 cases that were repeated whole, r²SCAN+rVV10's values differed by a median 0.013 eV (1%). But three of those searches ended with another path or site, and had values up to fourfold, or 1.5 eV, apart. RPBE has no dispersion term, so can put a state that dispersion binds, as it does a large adsorbed molecule, far too high. The methods' agreement is therefore also counted without it. A value “on a cluster” is a hybrid's on the slab, corrected to the named method on a cluster that is cut from it, and so isn't independent of that hybrid's."], "members": [{"member": "H₂", "r²SCAN+rVV10": 1.83, "CCSD(T) on a cluster": 2.03, "HSE06-D3(BJ)": 1.8, "rev-vdW-DF2": 1.84, "RPBE": 1.65, "ωB97M-V on a cluster": 2.02}, {"member": "H₂O₂", "r²SCAN+rVV10": 1.01, "HSE06-D3(BJ)": 1.17, "rev-vdW-DF2": 1.0, "RPBE": 1.29, "ωB97M-V on a cluster": 1.29}, {"member": "H₂S", "r²SCAN+rVV10": 1.02, "CCSD(T) on a cluster": 1.29, "HSE06-D3(BJ)": 1.03, "rev-vdW-DF2": 1.07, "RPBE": 1.09, "ωB97M-V on a cluster": 1.24}, {"member": "N₂H₄", "r²SCAN+rVV10": 1.14, "HSE06-D3(BJ)": 1.27, "rev-vdW-DF2": 1.13, "RPBE": 1.3, "ωB97M-V on a cluster": 1.35}], "agreement": {"margin": 0.03, "all methods but CCSD(T) on a cluster and RPBE and ωB97M-V on a cluster": {"on_each_member's_sign": {"agree": 4, "disagree": 0}, "on_each_pair's_order": {"agree": 5, "disagree": 1}}, "all methods": {"on_each_member's_sign": {"agree": 4, "disagree": 0}, "on_each_pair's_order": {"agree": 4, "disagree": 1, "too_close_to_tell": 1}}, "HSE06-D3(BJ) against r²SCAN+rVV10": {"on_each_member's_sign": {"agree": 4, "disagree": 0}, "on_each_pair's_order": {"agree": 5, "disagree": 0, "too_close_to_tell": 1}, "mean_difference": 0.0675, "mean_absolute_difference_as_percent_of_the_mean_size": 6.6, "mean_absolute_difference_in_changes_between_members_as_percent_of_their_mean_size": 26.7}, "rev-vdW-DF2 against r²SCAN+rVV10": {"on_each_member's_sign": {"agree": 4, "disagree": 0}, "on_each_pair's_order": {"agree": 5, "disagree": 0, "too_close_to_tell": 1}, "mean_difference": 0.01, "mean_absolute_difference_as_percent_of_the_mean_size": 1.6, "mean_absolute_difference_in_changes_between_members_as_percent_of_their_mean_size": 7.8}, "RPBE against r²SCAN+rVV10": {"on_each_member's_sign": {"agree": 4, "disagree": 0}, "on_each_pair's_order": {"agree": 4, "disagree": 0, "too_close_to_tell": 2}, "mean_difference": 0.0825, "mean_absolute_difference_as_percent_of_the_mean_size": 13.8, "mean_absolute_difference_in_changes_between_members_as_percent_of_their_mean_size": 57.0}, "ωB97M-V on a cluster against r²SCAN+rVV10": {"on_each_member's_sign": {"agree": 4, "disagree": 0}, "on_each_pair's_order": {"agree": 5, "disagree": 0, "too_close_to_tell": 1}, "mean_difference": 0.225, "mean_absolute_difference_as_percent_of_the_mean_size": 18.0, "mean_absolute_difference_in_changes_between_members_as_percent_of_their_mean_size": 10.9}, "CCSD(T) on a cluster against r²SCAN+rVV10": {"on_each_member's_sign": {"agree": 2, "disagree": 0}, "on_each_pair's_order": {"agree": 1, "disagree": 0}, "mean_difference": 0.235, "mean_absolute_difference_as_percent_of_the_mean_size": 16.5, "mean_absolute_difference_in_changes_between_members_as_percent_of_their_mean_size": 8.6}}}, {"quantity": "the saddle's energy from the gas, in eV", "methods_and_checks": ["Plane-wave PAW DFT on slabs in VASP 6.6.1, with no zero-point terms. A learned potential proposed the structures, r²SCAN+rVV10 converged them, and any other method is a single point on those. This sort of step missed our check against measurements. Against 4 measured apparent activation energies, of silanes with silica's OH and of water with Al–CH₃, with zero-point terms added, r²SCAN+rVV10 was off by 0.27 eV on average (31% of their mean size), and too low in 2. On the same structures the error was 0.26 eV (30%) in HSE06-D3(BJ), 0.28 eV (33%) in rev-vdW-DF2, 0.48 eV (56%) in RPBE. Of 5 differences over 0.3 eV between those cases, r²SCAN+rVV10 had the right sign in 3, and was off by 0.45 eV (55%) on average. One reference was measured in supercritical CO₂, and one is our slope through two measured rates. No barrier of a metal precursor, or on a nitride, was checked. As a rough test of energies, one molecule's ligand exchanges in r²SCAN+rVV10 released this share of a whole cycle's measured heat, which includes the film's condensation: 72% for Al₂O₃. These checks, and any counts of repeated searches, are from calculations in our DFT code, another code. On our DFT code's structures for 81 cases, VASP's barriers and energies differed from that code's by a mean 0.016 eV in r²SCAN+rVV10 (1.4% of their mean size), by 0.009 eV or less in HSE06-D3(BJ) and RPBE (under 1%), and by 0.031 eV in rev-vdW-DF2 (3%). In the 38 quickest of 64 cases that were repeated whole, r²SCAN+rVV10's values differed by a median 0.013 eV (1%). But three of those searches ended with another path or site, and had values up to fourfold, or 1.5 eV, apart. RPBE has no dispersion term, so can put a state that dispersion binds, as it does a large adsorbed molecule, far too high. The methods' agreement is therefore also counted without it. A value “on a cluster” is a hybrid's on the slab, corrected to the named method on a cluster that is cut from it, and so isn't independent of that hybrid's."], "members": [{"member": "H₂", "r²SCAN+rVV10": 1.75, "CCSD(T) on a cluster": 1.95, "HSE06-D3(BJ)": 1.71, "rev-vdW-DF2": 1.76, "RPBE": 1.65, "ωB97M-V on a cluster": 1.93}, {"member": "H₂O₂", "r²SCAN+rVV10": 0.14, "HSE06-D3(BJ)": 0.37, "rev-vdW-DF2": 0.24, "RPBE": 0.91, "ωB97M-V on a cluster": 0.52}, {"member": "H₂S", "r²SCAN+rVV10": 0.55, "CCSD(T) on a cluster": 0.85, "HSE06-D3(BJ)": 0.56, "rev-vdW-DF2": 0.64, "RPBE": 1.06, "ωB97M-V on a cluster": 0.8}, {"member": "N₂H₄", "r²SCAN+rVV10": -0.04, "HSE06-D3(BJ)": 0.11, "rev-vdW-DF2": 0.05, "RPBE": 0.6, "ωB97M-V on a cluster": 0.24}], "agreement": {"margin": 0.03, "all methods but CCSD(T) on a cluster and RPBE and ωB97M-V on a cluster": {"on_each_member's_sign": {"agree": 3, "disagree": 1}, "on_each_pair's_order": {"agree": 6, "disagree": 0}}, "all methods": {"on_each_member's_sign": {"agree": 3, "disagree": 1}, "on_each_pair's_order": {"agree": 6, "disagree": 0}}, "HSE06-D3(BJ) against r²SCAN+rVV10": {"on_each_member's_sign": {"agree": 3, "disagree": 1}, "on_each_pair's_order": {"agree": 6, "disagree": 0}, "mean_difference": 0.0875, "mean_absolute_difference_as_percent_of_the_mean_size": 17.3, "mean_absolute_difference_in_changes_between_members_as_percent_of_their_mean_size": 16.4}, "rev-vdW-DF2 against r²SCAN+rVV10": {"on_each_member's_sign": {"agree": 3, "disagree": 1}, "on_each_pair's_order": {"agree": 6, "disagree": 0}, "mean_difference": 0.0725, "mean_absolute_difference_as_percent_of_the_mean_size": 11.7, "mean_absolute_difference_in_changes_between_members_as_percent_of_their_mean_size": 4.7}, "RPBE against r²SCAN+rVV10": {"on_each_member's_sign": {"agree": 3, "disagree": 1}, "on_each_pair's_order": {"agree": 6, "disagree": 0}, "mean_difference": 0.455, "mean_absolute_difference_as_percent_of_the_mean_size": 81.5, "mean_absolute_difference_in_changes_between_members_as_percent_of_their_mean_size": 47.4}, "ωB97M-V on a cluster against r²SCAN+rVV10": {"on_each_member's_sign": {"agree": 3, "disagree": 1}, "on_each_pair's_order": {"agree": 6, "disagree": 0}, "mean_difference": 0.272, "mean_absolute_difference_as_percent_of_the_mean_size": 44.0, "mean_absolute_difference_in_changes_between_members_as_percent_of_their_mean_size": 10.9}, "CCSD(T) on a cluster against r²SCAN+rVV10": {"on_each_member's_sign": {"agree": 2, "disagree": 0}, "on_each_pair's_order": {"agree": 1, "disagree": 0}, "mean_difference": 0.25, "mean_absolute_difference_as_percent_of_the_mean_size": 21.7, "mean_absolute_difference_in_changes_between_members_as_percent_of_their_mean_size": 8.3}}}, {"quantity": "the adsorption energy, in eV", "methods_and_checks": ["Plane-wave PAW DFT on slabs in VASP 6.6.1, with no zero-point terms. A learned potential proposed the structures, r²SCAN+rVV10 converged them, and any other method is a single point on those. This sort of step missed our check against measurements. Against 4 measured apparent activation energies, of silanes with silica's OH and of water with Al–CH₃, with zero-point terms added, r²SCAN+rVV10 was off by 0.27 eV on average (31% of their mean size), and too low in 2. On the same structures the error was 0.26 eV (30%) in HSE06-D3(BJ), 0.28 eV (33%) in rev-vdW-DF2, 0.48 eV (56%) in RPBE. Of 5 differences over 0.3 eV between those cases, r²SCAN+rVV10 had the right sign in 3, and was off by 0.45 eV (55%) on average. One reference was measured in supercritical CO₂, and one is our slope through two measured rates. No barrier of a metal precursor, or on a nitride, was checked. As a rough test of energies, one molecule's ligand exchanges in r²SCAN+rVV10 released this share of a whole cycle's measured heat, which includes the film's condensation: 72% for Al₂O₃. These checks, and any counts of repeated searches, are from calculations in our DFT code, another code. On our DFT code's structures for 81 cases, VASP's barriers and energies differed from that code's by a mean 0.016 eV in r²SCAN+rVV10 (1.4% of their mean size), by 0.009 eV or less in HSE06-D3(BJ) and RPBE (under 1%), and by 0.031 eV in rev-vdW-DF2 (3%). In the 38 quickest of 64 cases that were repeated whole, r²SCAN+rVV10's values differed by a median 0.013 eV (1%). But three of those searches ended with another path or site, and had values up to fourfold, or 1.5 eV, apart. RPBE has no dispersion term, so can put a state that dispersion binds, as it does a large adsorbed molecule, far too high. The methods' agreement is therefore also counted without it. A value “on a cluster” is a hybrid's on the slab, corrected to the named method on a cluster that is cut from it, and so isn't independent of that hybrid's."], "members": [{"member": "H₂", "r²SCAN+rVV10": -0.08, "CCSD(T) on a cluster": -0.08, "HSE06-D3(BJ)": -0.09, "rev-vdW-DF2": -0.08, "RPBE": 0.04, "ωB97M-V on a cluster": -0.08}, {"member": "H₂O₂", "note": "In its adsorbed state a bond of the surface's own has already changed.", "r²SCAN+rVV10": -0.88, "HSE06-D3(BJ)": -0.79, "rev-vdW-DF2": -0.76, "RPBE": -0.38, "ωB97M-V on a cluster": -0.77}, {"member": "H₂S", "r²SCAN+rVV10": -0.46, "CCSD(T) on a cluster": -0.44, "HSE06-D3(BJ)": -0.48, "rev-vdW-DF2": -0.43, "RPBE": -0.03, "ωB97M-V on a cluster": -0.44}, {"member": "N₂H₄", "note": "In its adsorbed state a bond of the surface's own has already changed.", "r²SCAN+rVV10": -1.18, "HSE06-D3(BJ)": -1.15, "rev-vdW-DF2": -1.08, "RPBE": -0.7, "ωB97M-V on a cluster": -1.11}], "agreement": {"margin": 0.03, "all methods but CCSD(T) on a cluster and RPBE and ωB97M-V on a cluster": {"on_each_member's_sign": {"agree": 4, "disagree": 0}, "on_each_pair's_order": {"agree": 6, "disagree": 0}}, "all methods": {"on_each_member's_sign": {"agree": 2, "disagree": 1, "too_close_to_tell": 1}, "on_each_pair's_order": {"agree": 6, "disagree": 0}}, "HSE06-D3(BJ) against r²SCAN+rVV10": {"on_each_member's_sign": {"agree": 4, "disagree": 0}, "on_each_pair's_order": {"agree": 6, "disagree": 0}, "mean_difference": 0.0225, "mean_absolute_difference_as_percent_of_the_mean_size": 5.8, "mean_absolute_difference_in_changes_between_members_as_percent_of_their_mean_size": 9.9}, "rev-vdW-DF2 against r²SCAN+rVV10": {"on_each_member's_sign": {"agree": 4, "disagree": 0}, "on_each_pair's_order": {"agree": 6, "disagree": 0}, "mean_difference": 0.0625, "mean_absolute_difference_as_percent_of_the_mean_size": 9.6, "mean_absolute_difference_in_changes_between_members_as_percent_of_their_mean_size": 11.6}, "RPBE against r²SCAN+rVV10": {"on_each_member's_sign": {"agree": 2, "disagree": 1, "too_close_to_tell": 1}, "on_each_pair's_order": {"agree": 6, "disagree": 0}, "mean_difference": 0.383, "mean_absolute_difference_as_percent_of_the_mean_size": 58.8, "mean_absolute_difference_in_changes_between_members_as_percent_of_their_mean_size": 32.0}, "ωB97M-V on a cluster against r²SCAN+rVV10": {"on_each_member's_sign": {"agree": 4, "disagree": 0}, "on_each_pair's_order": {"agree": 6, "disagree": 0}, "mean_difference": 0.05, "mean_absolute_difference_as_percent_of_the_mean_size": 7.7, "mean_absolute_difference_in_changes_between_members_as_percent_of_their_mean_size": 10.2}, "CCSD(T) on a cluster against r²SCAN+rVV10": {"on_each_member's_sign": {"agree": 2, "disagree": 0}, "on_each_pair's_order": {"agree": 1, "disagree": 0}, "mean_difference": 0.01, "mean_absolute_difference_as_percent_of_the_mean_size": 3.7, "mean_absolute_difference_in_changes_between_members_as_percent_of_their_mean_size": 5.3}}}, {"quantity": "the reaction energy, in eV", "methods_and_checks": ["Plane-wave PAW DFT on slabs in VASP 6.6.1, with no zero-point terms. A learned potential proposed the structures, r²SCAN+rVV10 converged them, and any other method is a single point on those. This sort of step missed our check against measurements. Against 4 measured apparent activation energies, of silanes with silica's OH and of water with Al–CH₃, with zero-point terms added, r²SCAN+rVV10 was off by 0.27 eV on average (31% of their mean size), and too low in 2. On the same structures the error was 0.26 eV (30%) in HSE06-D3(BJ), 0.28 eV (33%) in rev-vdW-DF2, 0.48 eV (56%) in RPBE. Of 5 differences over 0.3 eV between those cases, r²SCAN+rVV10 had the right sign in 3, and was off by 0.45 eV (55%) on average. One reference was measured in supercritical CO₂, and one is our slope through two measured rates. No barrier of a metal precursor, or on a nitride, was checked. As a rough test of energies, one molecule's ligand exchanges in r²SCAN+rVV10 released this share of a whole cycle's measured heat, which includes the film's condensation: 72% for Al₂O₃. These checks, and any counts of repeated searches, are from calculations in our DFT code, another code. On our DFT code's structures for 81 cases, VASP's barriers and energies differed from that code's by a mean 0.016 eV in r²SCAN+rVV10 (1.4% of their mean size), by 0.009 eV or less in HSE06-D3(BJ) and RPBE (under 1%), and by 0.031 eV in rev-vdW-DF2 (3%). In the 38 quickest of 64 cases that were repeated whole, r²SCAN+rVV10's values differed by a median 0.013 eV (1%). But three of those searches ended with another path or site, and had values up to fourfold, or 1.5 eV, apart. RPBE has no dispersion term, so can put a state that dispersion binds, as it does a large adsorbed molecule, far too high. The methods' agreement is therefore also counted without it. A value “on a cluster” is a hybrid's on the slab, corrected to the named method on a cluster that is cut from it, and so isn't independent of that hybrid's."], "members": [{"member": "H₂", "r²SCAN+rVV10": -0.38, "CCSD(T) on a cluster": -0.39, "HSE06-D3(BJ)": -0.43, "rev-vdW-DF2": -0.32, "RPBE": -0.77, "ωB97M-V on a cluster": -0.42}, {"member": "H₂O₂", "r²SCAN+rVV10": -1.16, "HSE06-D3(BJ)": -1.05, "rev-vdW-DF2": -1.1, "RPBE": -1.29}, {"member": "H₂S", "r²SCAN+rVV10": -1.27, "HSE06-D3(BJ)": -1.28, "rev-vdW-DF2": -1.18, "RPBE": -1.34}, {"member": "N₂H₄", "r²SCAN+rVV10": -1.02, "HSE06-D3(BJ)": -0.91, "rev-vdW-DF2": -0.96, "RPBE": -0.74}], "agreement": {"margin": 0.03, "all methods but CCSD(T) on a cluster and RPBE and ωB97M-V on a cluster": {"on_each_member's_sign": {"agree": 4, "disagree": 0}, "on_each_pair's_order": {"agree": 6, "disagree": 0}}, "all methods": {"on_each_member's_sign": {"agree": 4, "disagree": 0}, "on_each_pair's_order": {"agree": 5, "disagree": 0, "too_close_to_tell": 1}}, "HSE06-D3(BJ) against r²SCAN+rVV10": {"on_each_member's_sign": {"agree": 4, "disagree": 0}, "on_each_pair's_order": {"agree": 6, "disagree": 0}, "mean_difference": 0.04, "mean_absolute_difference_as_percent_of_the_mean_size": 7.3, "mean_absolute_difference_in_changes_between_members_as_percent_of_their_mean_size": 21.4}, "rev-vdW-DF2 against r²SCAN+rVV10": {"on_each_member's_sign": {"agree": 4, "disagree": 0}, "on_each_pair's_order": {"agree": 6, "disagree": 0}, "mean_difference": 0.0675, "mean_absolute_difference_as_percent_of_the_mean_size": 7.0, "mean_absolute_difference_in_changes_between_members_as_percent_of_their_mean_size": 3.2}, "RPBE against r²SCAN+rVV10": {"on_each_member's_sign": {"agree": 4, "disagree": 0}, "on_each_pair's_order": {"agree": 5, "disagree": 0, "too_close_to_tell": 1}, "mean_difference": -0.0775, "mean_absolute_difference_as_percent_of_the_mean_size": 22.7, "mean_absolute_difference_in_changes_between_members_as_percent_of_their_mean_size": 73.7}}}]}